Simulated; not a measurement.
{"formula": "CsKPdS2", "space_group": "Imm2", "property": "relaxed structure and formation energy", "method": {"name": "r²SCAN+rVV10", "program": "dft"}, "notes": ["A learned potential took the relaxation's first steps, and DFT finished it. No distortion of lower symmetry was looked for, except any that an order of spins or orbitals brings, so the crystal may be unstable against one.", "The hull is built from a list of measured and predicted phases of these elements, in the same method. Most of those were relaxed by a learned potential and then loosely by DFT, which in a few left the potential's cell as it was.", "In our tests the cohesive energies of 22 transition metals missed by 0.4 eV per atom on average, and a compound carries its elements' errors in proportion.", "Our list of phases has no other structure of this formula, so none was compared.", "The gap in r²SCAN+rVV10 is typically 20 to 30% too narrow, by our tests."], "values": {"formation_energy_eV_per_atom": -1.057, "energy_above_hull_meV_per_atom": 31, "cohesive_energy_eV_per_atom": 3.52, "band_gap_eV": 1.26, "gap_is_direct": false, "least_direct_gap_eV": 1.79, "density_g_per_cm3": 4.29, "volume_Å3_per_atom": 26.54, "magnetic_order": "none", "dimensions_of_bonding": 3, "is_polar": true, "nearest_neighbours_Å": {"Pd–S": 2.39, "Cs–S": 3.37, "K–S": 3.38}, "neighbours": {"Cs": "6 S (4 at 3.37 and 2 at 3.44 Å)", "K": "6 S (2 at 3.38 and 4 at 3.41 Å)", "Pd": "4 S at 2.39 Å [PdS₄ square, angles 80 to 100°]", "S": "2 Pd at 2.39 Å (100° apart), 3 Cs (2 at 3.37 and 1 at 3.44 Å) and 3 K (1 at 3.38 and 2 at 3.41 Å)"}, "shortest_distances_of_other_pairs_Å": {"K–Pd": 3.52, "Cs–Pd": 3.59, "Cs–Cs": 3.66, "K–K": 3.66, "Pd–Pd": 3.66, "Cs–K": 3.76}, "lowest_mixture_of_other_formulas": [{"formula": "Cs2PdS2", "space_group": "Immm", "share_of_atoms": 0.5, "formation_energy_eV_per_atom": -1.091, "structure_is_by_analogy": true}, {"formula": "K2PdS2", "space_group": "Immm", "share_of_atoms": 0.5, "formation_energy_eV_per_atom": -1.085, "structure_is_from": "the Materials Project"}], "energy_above_that_mixture_meV_per_atom": 31}, "structure": {"cell": {"a": 3.657, "b": 7.365, "c": 9.853}, "sites": [["Cs", "2a", 0, 0, 0], ["K", "2a", 0, 0, 0.3815], ["Pd", "2b", 0, 0.5, 0.1869], ["S", "4d", 0, 0.2083, 0.6872]], "relaxed_in": "r²SCAN+rVV10", "before_relaxation": {"source": "a calculated one from the Open Quantum Materials Database", "space_group": "Imm2", "cell": {"a": 3.715, "b": 7.415, "c": 10.038}, "sites": [["Cs", "2a", 0, 0, 0], ["K", "2a", 0, 0, 0.3801], ["Pd", "2b", 0, 0.5, 0.1863], ["S", "4d", 0, 0.2059, 0.6867]]}}, "notes_on_the_results": {"notes": ["Through its 4 S, Pd shares edges with 2 Pd. That count leaves out Cs and K.", "The formation energy is relative to bcc Cs, bcc K, fcc Pd (ferromagnetic in r²SCAN+rVV10, unlike the real metal; the moments lower that metal by about 10 meV per Pd atom) and orthorhombic S₈.", "No moments survive from a start with parallel spins.", "The band gap is indirect, from Γ to a point near k = (0.28, 0.54, 0.05). The least direct gap lies at the zone-boundary point k = (0.5, 0.5, 0.5). Here k is in the reciprocal axes of the conventional cell."], "on_the_method": {"known_error": "On compounds with a large volume per atom in our tests, it missed measured formation enthalpies by 0.06 eV per atom and volumes by 1.7% on average. Its competing phases and elements may have used any of our builds. Put on one zero, their energies agreed within 0.13 meV per atom in nine of ten, but about one magnetic run in fifty ended in another state."}}, "run_times": {"relaxation_and_ground_state": ["The learned potential PET-MAD, first guess at the structure, which DFT may not use (5 atoms): 11 s on 4 vCPUs (AMD EPYC).", "r²SCAN+rVV10 single point, 2 runs (5 atoms): 4 s (72 k-points, spin-polarised) and 15 s (288 k-points) on 4 vCPUs.", "r²SCAN+rVV10 relaxation (5 atoms, 72 k-points, 6 steps): 15 s on 4 vCPUs (Intel Xeon).", "r²SCAN+rVV10 single point with band energies, 3 runs (5 atoms, 81 k-points): from 11 s (bands at 15 k-points) to 28 s (bands at 102 k-points) on 4 vCPUs (Intel Xeon), summing to 51 s.", "Together these used 6.4 vCPU-minutes."]}}